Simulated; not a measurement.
{"formula": "LaYB12", "space_group": "P4/mmm", "property": "orbital make-up of the electronic states", "method": {"name": "r²SCAN, with Löwdin's projections of the states", "program": "our DFT code", "known_error": "In our tests on 61 crystals, our DFT code and VASP agreed within 0.05 eV on a centre and 1 point on a share nine times in ten, but another choice of orbitals often changes a share by 10 to 60% of itself, and typically moves a centre by 0.1 eV, or by 0.3 for an early metal's d and 0.7 for a metal's p."}, "notes": ["Our DFT code projects the states on free atoms' orbitals, made orthogonal by Löwdin's method, and our own script averages over energy, so counts and shares are approximate.", "A shell's centre is the mean energy of the middle 80% of its filled states, over all its element's atoms, and its marks are the means around their 10% and 90% points. Its count includes its share of the bonds, so a formally empty shell has one too.", "Energies are from the Fermi level, and states are counted down to −12 eV, or −17 for La 5d, Y 4d and B 2p. A shell may have gaps between its marks, so its centre is a mean and needn't be a level. Weight in a distant band can pull a mark far out, and the centre too.", "Densities of states are of both spins, and are converged to about 5%, except beside narrow peaks and in dips. Those at the Fermi level are averaged over about 0.1 eV, so beside a steep edge they take in its tail.", "The rest of the states lies in shells that aren't named, such as most elements' outer s, or in no orbital, as between the atoms. Most metals' empty p shells aren't projected on, so their neighbours' counts and shares take in part of that weight.", "The d shells of La and Y are wide enough to take in part of the neighbours' states, so their weight in the filled states and at the Fermi level can be too high.", "The f shell of La is empty in the free atom, so its count is mixed in from other states, and its weight in the filled states and at the Fermi level depends much on the projection."], "values": {"filled_shells": {"La 5d": {"electrons_per_atom": 1.6, "centre_eV": -4.97, "lower_mark_eV": -10.3, "upper_mark_eV": -0.6}, "La 4f": {"electrons_per_atom": 0.3, "centre_eV": -2.67, "lower_mark_eV": -6.7, "upper_mark_eV": -0.2}, "Y 4d": {"electrons_per_atom": 1.6, "centre_eV": -4.47, "lower_mark_eV": -10.1, "upper_mark_eV": -0.5}, "B 2p": {"electrons_per_atom": 2.4, "centre_eV": -6.04, "lower_mark_eV": -12.1, "upper_mark_eV": -2.9}}, "states_at_the_fermi_level_per_eV_per_atom": 0.11, "mean_states_per_eV_per_atom_in_ranges_from_the_fermi_level": {"−1.5 to 0 eV": 0.078, "−0.3 to 0 eV": 0.11, "0 to 0.3 eV": 0.12, "0 to 1.5 eV": 0.24}, "shares_at_the_fermi_level_percent": {"B 2p": 46, "Y 4d": 22, "La 5d": 19, "La 4f": 10, "the rest": 4}, "states_at_the_fermi_level_per_eV_per_atom_of_its_element": {"La 5d": 0.29, "La 4f": 0.15, "Y 4d": 0.34, "B 2p": 0.059}}, "structure": {"cell": {"a": 4.122, "c": 8.24}, "sites": [["La", "1a", 0, 0, 0], ["Y", "1b", 0, 0, 0.5], ["B", "2h", 0.5, 0.5, 0.101], ["B", "2h", 0.5, 0.5, 0.4015], ["B", "8t", 0.1995, 0.5, 0.2527]], "relaxed_in": "r²SCAN", "starting_structure": "a calculated one from the Alexandria database"}, "ground_state": {"method": "r²SCAN", "program": "our DFT code", "energy_above_hull_meV_per_atom": 8, "magnetic_order": "none"}, "notes_on_the_results": {"notes": ["Within 1.5 eV of the Fermi level the density of states, per eV and atom and averaged over about 0.1 eV, is highest (0.46) at the upper end of that range. Within 1.5 eV of the Fermi level it is lowest (0.048) at the lower end of that range."]}, "run_times": {"this_property": ["Our DFT code, r²SCAN single point with density of states (14 atoms, 405 k-points, 2,048-point k-mesh for the density of states): 15 s on 16 vCPUs (AMD EPYC)."]}}